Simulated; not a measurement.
{"defect": "a dangling bond on N, backed by two Si", "passivant": "H", "place": "2.9 Å into the amorphous Si₃N₄ from interface 2, Si₃N₄ under SiO₂", "stack": "SiO₂ on Si₃N₄", "series": ["one dangling bond's passivants (at H81, a dangling bond on N, backed by two Si) in a stack of SiO₂ on Si₃N₄, by the passivant", "H on the dangling bonds in a stack of SiO₂ on Si₃N₄"], "model": "The clean cell has 264 atoms and is 11.3 × 11.3 Å in the plane. It repeats 14 Å of amorphous Si₃N₄ and 12 Å of amorphous SiO₂, with no vacuum. The two glasses are one small, fully bonded network, of about 2.8 g/cm³ in the nitride and 2.3 in the oxide. 7% of the nitride's atoms are H, which its band edges and permittivity leave out. The cell is one of 48 networks that were annealed by switching bonds under a model of springs, with 11 H atoms on chosen sorts of site. The learned potential PET-MAD relaxed the lowest, and r²SCAN chose among eight for a low energy, a clean gap and a usual density. The cell was aged until 47 anneals and pushes with PET-MAD proposed nothing that r²SCAN put 0.01 eV lower. r²SCAN then relaxed its atoms and its period. A real interface has many local structures, and this is only one.", "method": "Plane-wave PAW DFT in our DFT code, with waves that fade out about a cutoff of 510 eV and end at 561, the one k-point (¼, ¼, ¼) and 0.01 eV of Gaussian smearing. The meta-GGA r²SCAN and the screened hybrid HSE06 each relaxed all the atoms, at a fixed lattice. The learned potential PET-MAD, which knows no charge, relaxed 11 starts of the bare defect and 14 with the passivant, and proposed their forms. Rough neutral single points, and then the relaxed states' orbitals, suggested which charges could be stable with the Fermi level between about -0.2 and 4.7 eV on HSE06's scale below. No charge past ±4 was tried, nor past ±2 in a cell that differs from the clean one only by an O atom or an added H. r²SCAN relaxed the likeliest forms, and any that were built by rule, with the charge +1, 0 or −1 when bare and 0 with the passivant. In each charge that the passivated one held, it also relaxed any new form among the lowest two that another learned potential found from those forms and 32 or more distortions. HSE06 relaxed the lowest of them, and further starts. Each charge's lowest state was then solved again with a free spin and a search for lower electronic states. A charge counts only if it stays at the defect, and its periodic images are removed by this study's own solution of Komsa and Pasquarello's model for layered dielectrics. The single points are only of the charges that HSE06 holds. So small a cell can't show a shallow level. A layer's band edges are calculated apart, in the same functional on a k-mesh, and lined up by the potential at its inner atoms. They are the bulk material's, and lack a thin layer's confinement, though a monolayer's are those of the lone sheet. A crystal's have r²SCAN's shift from spin–orbit coupling, which nothing else has, and a glass's lie in the tails of its bands. No energy has vibrations or temperature.", "known_errors": "Against 10 measured activation energies of H₂'s reaction with dangling bonds and of the H's loss, with zero-point terms, HSE06 was 0.35 eV off on average (16% of their size). That missed our marks, but beat predicting no change between like cases. The others' mean misses were: HISS 0.36 eV (17%), r²SCAN 0.39 eV (18%). At the Si and Ge of a channel, its barriers counted from H₂ in the gas were on average 0.33 eV too low (21%), and its energies to free an H atom 0.48 eV too high (18%). Some of the measured barriers count from H₂ dissolved in the oxide, which could move that first error by 0.1 eV (6%) either way. Those are all in Si, SiGe, SiC or SiO₂, and no other material's, passivant's or step's energy was checked. r²SCAN's anharmonic X–H stretches were on average 2.6% from 12 measured ones, some of them on free surfaces. That failed our check, as it did no better between like cases than predicting no change. Against 10 measured levels of dangling bonds at Si and SiC under SiO₂, HSE06 was 0.58 eV off on average (28% of the gap). That failed our check, as it did no better between like cases than predicting no change. On Si its +1/0 levels were on average 0.31 eV too low (28%), and its 0/−1 levels 0.13 eV too high (12%). On SiC those of a C adatom over a second-layer C, which may not be the measured centre, were 2.01 eV too high (62%). Against 46 measured levels of main-group defects in bulk crystals, placed in the middle of such stacks' channels, HSE06 gave a value for 43, and was 0.13 eV off on average (7% of the gap). That missed our marks, but beat predicting no change between like cases. Against 24 measured levels of transition metals placed likewise, HSE06 was 0.18 eV off on average (13% of the gap). That passed our check. Against 9 measured levels in insulators, which are less surely assigned, HSE06 gave a value for 7, and was 0.54 eV off on average (8% of the insulator's calculated gap), mostly too low. That missed our marks, but beat predicting no change between like cases. Against 36 measured valence offsets at insulators, HSE06 was 0.73 eV off on average (36% of their size), mostly too low. That missed our marks, but beat predicting no change between like cases. HSE06's isotropic hyperfine couplings were a median of 22% from 9 measured ones. That missed our marks, but beat predicting no change between like cases. This stack's HSE06 barrier for holes from amorphous Si₃N₄ into amorphous SiO₂, as a mean over its interfaces, is 0.28 eV (11%) under one laboratory's measurement. At the nitride's K centre (a dangling bond on Si with three N behind it), HSE06 had the neutral's spin on that Si, as measured, at 6 of 6 sites, and the measured negative U at 2 of 6 sites (with no value at 1). The mean of its two levels was 1.22 eV too low (27% of the gap). This is no independent check. A 4×4 k-mesh moved r²SCAN's formation energies of seven defects by up to 0.03 eV (about 1%) in a stack on Si that is 12 Å wide, and a Si vacancy's by 0.18 eV (about 5%) in one of 11 Å. The search for forms had one round unless the method says two, and it can miss a lower one, above all in a glass. After one round, a harder search put some charge over 0.1 eV lower in r²SCAN in 18 of 70 random defects, by 0.55 eV on average (19% of those formation energies) and up to 1.3. After two, a third round did so in 8 of 50 others, by 0.47 eV on average (23% of those formation energies) and up to 1.0. A state with fewer than two unpaired electrons had our DFT code's light search for lower electronic states, and its standard one lowered none of 180 such states. In 139 defects, VASP's r²SCAN levels on the same structures differed by 0.02 eV on average (0.8% of the first layer's HSE06 gap). In 73 cases drawn at random, a wider search from another seed found a passivated form over 0.1 eV lower in r²SCAN for 21, by up to 3.44 eV (74% of its binding energy). In 69 cases, VASP's r²SCAN binding energy on the same structures differed by 0.03 eV on average (0.5%).", "notes": ["The passivated site is the clean stack's own, which was built round this H.", "In each charge the search preferred forms in which the passivant stays as a cap on that atom. One with other bonds can be lower.", "With the passivant: No other charge was run, as no form had an orbital at the defect that could take one in that range. This cell can't show a shallow level."], "conventions": "Edges, levels and orbitals count from each functional's own valence edge of amorphous Si₃N₄, where that layer comes nearest to the bare defect. A built-in field makes that edge vary with depth, which moves any energy that changes the charge. A binding energy is what it takes to remove the passivant, and a reaction energy is negative where passivation gives energy off. An energy at an edge or at mid-gap has the Fermi level there in amorphous Si₃N₄, and each defect in its lowest held charge. Atoms keep their numbers in the clean stack, added ones follow those, and z runs across the layers. Each near atom is at its periodic image nearest the defect, so a bond may cross the cell's edge. An IAO charge is an atom's charge in our DFT code's intrinsic atomic orbitals.", "band_edges_eV": {"HSE06": {"amorphous Si₃N₄": {"valence": 0.0, "conduction": 4.44}, "amorphous SiO₂": {"valence": -2.33, "conduction": 5.14}}, "HISS": {"amorphous Si₃N₄": {"valence": 0.0, "conduction": 5.27}, "amorphous SiO₂": {"valence": -2.54, "conduction": 6.0}}, "TASK": {"amorphous Si₃N₄": {"valence": 0.0, "conduction": 4.51}, "amorphous SiO₂": {"valence": -2.29, "conduction": 6.21}}, "r²SCAN": {"amorphous Si₃N₄": {"valence": 0.0, "conduction": 3.55}, "amorphous SiO₂": {"valence": -2.11, "conduction": 4.25}}}, "binding_energy_eV": {"against a free H atom": {"with both in charge 0": {"HSE06": 4.87, "HISS": 4.91, "r²SCAN": 4.8}, "at the valence edge": {"HSE06": 4.87, "HISS": 4.91, "r²SCAN": 4.8}, "at mid-gap": {"HSE06": 3.99, "HISS": 4.19, "r²SCAN": 3.77}, "at the conduction edge": {"HSE06": 1.77, "HISS": 1.55, "r²SCAN": 1.99}}}, "reaction_energy_at_mid-gap_eV": {"exchanging atoms with H₂ molecules": {"HSE06": -1.72, "HISS": -1.93, "r²SCAN": -1.43}}, "effect on the gap of amorphous Si₃N₄": {"bare, it has a deep level in the gap; with the passivant, it is neutral across the gap": ["HSE06", "HISS", "r²SCAN"]}, "lowest_held_charges_as_the_Fermi_level_rises_through_that_gap": {"bare": {"HSE06": ["0", "−1"], "HISS": ["0", "−1"], "TASK": ["0", "−1"], "r²SCAN": ["0", "−1"]}, "passivated": {"HSE06": ["0"], "HISS": ["0"], "r²SCAN": ["0"]}}, "charge_transition_levels_eV": {"bare": {"0/−1": {"HSE06": 1.34, "HISS": 1.92, "TASK": 0.69, "r²SCAN": 0.74}}, "passivated": "No deep level was found."}, "agreement_of_the_functionals": {"spread_of_the_binding_energy_at_mid-gap": "0.42 eV, or 11% of HSE06's binding energy", "all_give_the_reaction_with_the_elements_one_sign": true, "all_give_one_effect_on_the_gap": true}, "bare_at_mid-gap_in_HSE06": [{"charge": "−1", "net_spin_moment_mu_B": 0, "atoms": [{"atom": "N80", "bonds_angstrom": {"Si97": 1.643, "Si140": 1.655}, "bond_angles_degrees": [109.5], "iao_charge": -1.2, "iao_charge_in_the_clean_stack": -1.03}], "largest_move_of_a_host_atom_angstrom": {"within 5 Å": 0.33, "beyond": 0.05}, "localised_orbitals": [{"eV": 0.3, "spin": "both", "filling": 1.0, "share_on_the_near_atoms": 0.76, "largest_shares": {"N80": 0.44, "N47": 0.08}}, {"eV": 0.91, "spin": "both", "filling": 1.0, "share_on_the_near_atoms": 0.92, "largest_shares": {"N80": 0.64}}], "included_correction_for_periodic_images_eV": 0.14}], "passivated_in_HSE06": [{"charge": "0", "net_spin_moment_mu_B": 0, "atoms": [{"atom": "N80", "bonds_angstrom": {"H81": 1.014, "Si97": 1.706, "Si140": 1.743}, "bond_angles_degrees": [111.8, 115.5, 117.6], "iao_charge": -1.03, "iao_charge_in_the_clean_stack": -1.03}, {"atom": "H81", "bonds_angstrom": {"N80": 1.014}, "iao_charge": 0.3, "iao_charge_in_the_clean_stack": 0.3}], "distances_across_the_defect_angstrom": {"N80–H81": 1.01}, "largest_move_of_a_host_atom_angstrom": {"within 5 Å": 0.01, "beyond": 0.01}, "included_correction_for_periodic_images_eV": 0.0, "near_atoms_angstrom": {"N80": [0.36, 0.36, -0.04], "H81": [-0.36, -0.36, 0.04], "Si97": [-0.01, 1.71, -1.01], "Si140": [1.98, -0.22, -0.32], "N22": [-1.48, -2.31, 0.0], "O258": [-0.13, 1.17, -2.57], "N24": [2.15, -1.87, 0.18], "N29": [0.09, -1.55, -2.46], "N47": [2.35, -0.15, -2.02], "N53": [1.0, 0.99, 2.77], "N71": [1.35, 2.77, -0.68], "N6": [3.06, 0.77, 0.61], "Si132": [-0.62, -2.8, -1.49], "N3": [-1.36, 2.76, -1.07], "Si149": [-0.7, -0.2, -3.21], "Si99": [-0.98, -2.7, 1.63], "N76": [-0.16, 3.16, 1.55], "Si136": [2.56, 1.3, 2.2], "N50": [-1.37, -1.64, 2.94]}}], "hydrogen's_vibrations_in_r²SCAN": {"charge": "0", "stretches_with_only_that_bond's_atoms_moving_per_cm": [{"bond": "N80–H81", "length_angstrom": 1.015, "with_H": {"harmonic": 3466, "anharmonic_fundamental": 3290}, "with_D": {"harmonic": 2533, "anharmonic_fundamental": 2439}}], "harmonic_modes_of_its_H_with_all_other_atoms_held_per_cm": [581, 1109, 3354], "their_zero_point_energy_eV": {"H": 0.313, "D": 0.221}}, "run_times": ["r²SCAN relaxation in our DFT code, 8 runs (263 to 264 atoms): 37 to 535 s each on 16 vCPUs (AMD EPYC, AMD EPYC 9755, Intel Xeon, Intel Xeon 6975P-C).", "search of the defect's forms with the learned potential PET-MAD, 2 runs (263 to 264 atoms): 187 to 194 s each on 16 vCPUs (Intel Xeon).", "r²SCAN single point with a search for lower states in our DFT code, 5 runs (263 to 264 atoms): 89 to 627 s each on 16 vCPUs (AMD EPYC, AMD EPYC 9755, Intel Xeon, Intel Xeon 6975P-C).", "r²SCAN rough single points on the proposed forms in our DFT code, 2 runs (263 to 264 atoms): 45 to 128 s each on 16 vCPUs (AMD EPYC, Intel Xeon 6975P-C).", "HSE06 relaxation in our DFT code (264 atoms): 22 s on one H200.", "HSE06 single point with a search for lower states in our DFT code (264 atoms): 29 s on one H200.", "HSE06 relaxation in our DFT code, 4 runs (263 to 264 atoms): 353 to 989 s each on 16 vCPUs (AMD EPYC, AMD EPYC 9755, Intel Xeon, Intel Xeon 6975P-C).", "HSE06 single point with a search for lower states in our DFT code, 3 runs (263 to 264 atoms): 892 to 1,383 s each on 32 vCPUs (Intel Xeon).", "HISS single point with a search for lower states in our DFT code, 3 runs (263 to 264 atoms): 885 to 1,799 s each on 32 vCPUs (AMD EPYC, AMD EPYC 9755, Intel Xeon).", "HISS single point with a search for lower states in our DFT code (264 atoms): 62 s on one H200.", "TASK single point with a search for lower states in our DFT code, 3 runs (263 to 264 atoms): 92 to 265 s each on 16 vCPUs (AMD EPYC, Intel Xeon).", "relaxations with a learned potential, and not DFT (264 atoms): 8 s on one shared H100.", "r²SCAN displacements of hydrogen in our DFT code (264 atoms): 302 s on 16 vCPUs (AMD EPYC)."]}